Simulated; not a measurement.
{"material": "amorphous As₁₆Sn₁₃Se₇₁", "family": "infrared chalcogenide glasses", "design": {"base": "Se", "second": "Sn", "second_percent": 13, "third": "As", "third_percent": 16, "fourth": null, "fourth_percent": 0}, "nominal_atomic_percent": {"As": 16.0, "Se": 71.0, "Sn": 13.0}, "method": "One cell of this glass, which learned potentials quenched from the melt and DFT then relaxed. One cell's values scatter about the glass's. The melts were cooled under a load, which was chosen to bring six trial glasses near their measured densities. So fast a quench leaves more disorder than a real glass has, and the composition may really crystallise or unmix. VASP then calculated the cells in r²SCAN+rVV10 at one k-point, without spin. A learned potential proposes how the ions follow a strain or a field, and directions in which it slides are pinned. That can leave one cell's modulus a fifth too high. The moduli are Voigt's averages, an upper bound. Neighbours are counted within 0.4 Å of the sum of their covalent radii but not across four-membered rings, and their means are over the atoms. The mean bond length averages each kind of bond's median. The formation energy is from the elements' crystals and molecules, with no correction. The electrons' responses are plain r²SCAN's. The spectrum is of independent electrons on a finer mesh, with the empty bands raised by HSE06's shift. Tauc's line is fitted where α is 100,000 to 400,000 per cm. The index is at 1550 nm, from that spectrum alone. The index leaves out the defects' absorption, below the Tauc gap or under 0.25 eV in r²SCAN. A nearly gapless cell's index can be a fifth from the others'.", "check_against_measurements": {"summary": "Against measurements on chalcogenide films and glasses, this method's mean error, and its root-mean-square error in a change, were: density 3% low and 4% (32 cases, and 1 with no value); Young's modulus 14% low and 20% (32 cases); index 7% high and 11% (18 cases); dielectric constant κ 4% high and 24% (8 cases, and 2 with no value); Tauc gap 22% low and 29% (27 cases). Over amorphous materials of all sorts, they were 1% high and 2% for 50 bond lengths, and 1% high and 13% for 53 coordination numbers. Between like materials the Tauc gap did no better than predicting no change. There were too few cases to judge dielectric constant κ. No formation energy or thermal conductivity was compared.", "properties": {"density": {"bar": "met", "least_change_taken_as_resolved": "10%"}, "Young's modulus": {"bar": "missed, with an error in a change of 20%, against a bar of 13% and 44% for predicting no change", "least_change_taken_as_resolved": "22%"}, "refractive index": {"bar": "missed, with an error in a change of 11%, against a bar of 3.5% and 22% for predicting no change", "least_change_taken_as_resolved": "13%"}, "mean bond length": {"bar": "missed, with an error in a change of 2.7% among films, against a bar of 2% and 22% for predicting no change", "least_change_taken_as_resolved": "4%"}, "mean coordination number": {"bar": "missed, with an error in a change of 13% (15% among films), against a bar of 10% and 69% for predicting no change", "least_change_taken_as_resolved": "17%"}}, "failed": {"Tauc gap, between like materials": "an error in a change of 29%, against a bar of 9% and 24% for predicting no change"}}, "atoms_in_the_cell": {"As": 16, "Se": 71, "Sn": 13}, "density_g_per_cm3": 4.582, "youngs_modulus_gpa": 17.247, "mean_coordination": 2.52, "mean_bond_length_angstrom": 2.485, "formation_energy_ev_per_atom": -0.108, "refractive_index": 2.89, "tauc_gap_ev": 1.148, "bulk_modulus_gpa": 13.154, "shear_modulus_gpa": 6.73, "hse06_gap_between_levels_at_gamma_ev": 1.212, "failures": ["It gave no response to a field. The electrons didn't reach self-consistency."], "structure_from_the_learned_potential": {"cubic_cell_side_angstrom": 14.424, "positions_angstrom": {"As": [[6.45, 4.075, 0.636], [14.173, 3.348, 1.823], [9.675, 2.988, 1.019], [11.59, 5.789, 2.619], [8.161, 2.171, 6.291], [6.718, 0.739, 4.895], [3.832, 6.159, 9.096], [13.96, 9.491, 0.931], [11.808, 11.138, 3.057], [8.616, 7.398, 0.897], [4.957, 11.693, 11.228], [0.066, 9.355, 9.742], [5.753, 10.156, 8.403], [3.891, 6.185, 12.35], [11.536, 10.899, 8.401], [2.733, 8.695, 6.728]], "Se": [[7.095, 4.123, 5.272], [1.346, 13.584, 7.467], [1.233, 3.04, 14.344], [14.269, 5.598, 9.545], [12.481, 4.61, 0.616], [9.281, 12.149, 12.339], [0.019, 4.519, 11.66], [5.566, 3.181, 12.982], [13.527, 3.959, 5.485], [5.095, 11.912, 3.945], [4.639, 7.218, 7.081], [4.831, 0.94, 6.37], [7.347, 9.142, 2.078], [10.7, 13.234, 2.688], [0.929, 7.19, 6.066], [5.148, 4.105, 9.002], [9.483, 4.66, 2.789], [13.04, 0.371, 12.33], [7.625, 9.995, 6.888], [13.019, 14.324, 5.88], [13.829, 11.806, 0.307], [9.314, 4.524, 13.629], [2.845, 12.407, 8.726], [5.354, 7.116, 10.712], [1.968, 1.118, 3.895], [4.104, 7.725, 3.615], [11.638, 12.072, 13.767], [5.194, 13.925, 12.19], [8.275, 4.89, 9.891], [11.466, 9.821, 10.543], [11.325, 2.559, 8.808], [2.007, 0.455, 11.351], [7.065, 11.17, 10.224], [9.209, 13.584, 7.479], [3.994, 0.085, 1.471], [9.599, 1.24, 12.216], [1.929, 9.613, 0.659], [11.208, 6.246, 6.587], [13.766, 10.276, 7.668], [1.816, 13.457, 1.044], [2.245, 7.937, 12.154], [8.822, 8.566, 13.179], [4.985, 0.746, 10.218], [2.897, 4.642, 5.619], [2.781, 11.706, 4.175], [8.923, 6.58, 6.96], [8.53, 14.001, 10.912], [9.98, 1.841, 4.746], [1.092, 6.083, 1.298], [10.162, 6.078, 10.596], [2.429, 8.935, 9.088], [7.109, 1.529, 9.617], [4.478, 3.795, 2.053], [10.852, 10.722, 5.205], [10.781, 7.914, 1.891], [1.704, 1.484, 8.047], [13.078, 8.436, 13.356], [14.313, 1.231, 10.495], [4.842, 10.3, 13.158], [8.1, 12.596, 14.309], [14.056, 11.791, 3.944], [12.81, 1.302, 1.773], [5.272, 12.605, 1.673], [4.831, 12.121, 7.351], [7.597, 13.073, 5.728], [0.048, 8.594, 4.405], [0.712, 11.297, 11.092], [5.161, 7.066, 14.204], [7.481, 2.064, 1.485], [11.927, 13.167, 9.216], [8.784, 8.496, 8.314]], "Sn": [[7.181, 10.213, 14.206], [11.961, 2.184, 6.39], [10.544, 13.324, 5.272], [14.258, 14.28, 3.308], [2.221, 9.384, 3.176], [1.313, 2.662, 5.783], [0.87, 0.62, 13.647], [12.688, 12.014, 11.393], [7.886, 3.141, 11.81], [0.39, 6.572, 13.235], [3.646, 6.165, 1.632], [11.812, 5.124, 8.872], [4.966, 3.488, 6.543]]}}, "structure_relaxed_by_dft": {"cubic_cell_side_angstrom": 14.463, "positions_angstrom": {"As": [[6.528, 4.168, 0.73], [14.293, 3.304, 1.797], [9.771, 3.047, 1.066], [11.75, 5.843, 2.646], [8.147, 2.154, 6.338], [6.725, 0.662, 4.971], [3.809, 6.2, 9.053], [14.039, 9.535, 0.937], [11.975, 11.146, 3.226], [8.681, 7.448, 0.958], [4.726, 11.816, 11.312], [0.037, 9.294, 9.773], [5.782, 10.145, 8.492], [3.872, 6.185, 12.376], [11.539, 10.776, 8.436], [2.714, 8.736, 6.642]], "Se": [[7.057, 4.049, 5.252], [1.411, 13.69, 7.36], [1.257, 3.014, 14.302], [14.285, 5.542, 9.575], [12.577, 4.624, 0.632], [9.344, 12.089, 12.228], [14.406, 4.513, 11.715], [5.642, 3.196, 13.155], [13.554, 4.027, 5.528], [5.201, 12.087, 3.631], [4.636, 7.303, 7.063], [4.855, 0.856, 6.493], [7.465, 9.236, 2.102], [10.834, 13.213, 2.84], [0.969, 7.174, 5.854], [5.189, 4.178, 8.962], [9.669, 4.68, 2.888], [13.093, 0.286, 12.381], [7.736, 10.009, 7.075], [13.031, 14.424, 5.995], [13.708, 11.893, 0.502], [9.305, 4.588, 13.755], [2.747, 12.194, 8.4], [5.314, 7.134, 10.73], [1.879, 1.203, 3.904], [4.15, 7.858, 3.55], [11.624, 12.001, 13.741], [4.998, 14.019, 12.324], [8.346, 4.847, 10.031], [11.611, 9.711, 10.592], [11.241, 2.569, 8.811], [1.958, 0.263, 11.288], [6.795, 11.638, 10.113], [9.266, 13.615, 7.699], [3.9, 0.316, 1.423], [9.709, 1.257, 12.221], [1.948, 9.643, 0.56], [11.212, 6.234, 6.63], [13.753, 10.148, 7.659], [1.854, 13.502, 1.011], [2.197, 7.905, 12.133], [8.833, 8.538, 13.231], [4.842, 0.951, 10.445], [2.916, 4.661, 5.571], [2.881, 11.887, 3.908], [8.914, 6.516, 7.01], [8.499, 14.075, 10.978], [9.969, 1.772, 4.78], [1.101, 6.069, 1.295], [10.231, 6.108, 10.662], [2.416, 8.938, 9.024], [7.035, 1.588, 9.791], [4.53, 3.878, 2.14], [10.983, 10.753, 5.377], [10.881, 7.952, 1.916], [1.795, 1.57, 8.062], [13.111, 8.529, 13.391], [14.328, 1.211, 10.529], [4.886, 10.314, 13.17], [8.242, 12.604, 14.253], [14.234, 11.868, 4.075], [12.863, 1.284, 1.79], [5.359, 12.992, 1.428], [4.66, 11.659, 6.976], [7.69, 13.083, 5.862], [0.081, 8.67, 4.277], [0.76, 11.286, 11.047], [5.175, 7.08, 14.228], [7.578, 2.169, 1.622], [11.947, 13.056, 9.244], [8.785, 8.39, 8.444]], "Sn": [[7.236, 10.256, 14.23], [11.948, 2.261, 6.402], [10.51, 13.335, 5.43], [14.172, 14.381, 3.498], [2.27, 9.496, 3.082], [1.298, 2.722, 5.834], [0.913, 0.569, 13.625], [12.788, 11.944, 11.436], [7.939, 3.131, 11.942], [0.338, 6.593, 13.281], [3.655, 6.216, 1.629], [11.814, 5.113, 8.921], [4.932, 3.418, 6.554]]}}, "run_times": ["melt and quench on a learned NEP in LAMMPS, and an anneal on PET-MAD-S 1.6, 6 runs (100 atoms): 1,232 to 1,311 s each on 4 vCPUs (AMD EPYC).", "r²SCAN+rVV10 relaxation in VASP, 6 runs (100 atoms): 583 to 1,482 s each on 16 vCPUs (AMD EPYC, Intel Xeon).", "r²SCAN response to a field in VASP, 2 runs (100 atoms): 975 to 1,640 s each on 16 vCPUs (AMD EPYC, Intel Xeon).", "r²SCAN+rVV10 force constants in VASP, 2 runs (100 atoms): 502 to 562 s each on 16 vCPUs (AMD EPYC, Intel Xeon).", "r²SCAN+rVV10 elastic constants in VASP, 6 runs (100 atoms): 795 to 1,240 s each on 16 vCPUs (AMD EPYC, Intel Xeon).", "HSE06 levels in VASP, 4 runs (100 atoms): 183 to 252 s each on 16 vCPUs (AMD EPYC, Intel Xeon).", "r²SCAN optical spectrum in VASP, 4 runs (100 atoms): 497 to 853 s each on 16 vCPUs (AMD EPYC, Intel Xeon).", "r²SCAN response to a field in VASP, with no result, 2 runs: 105 to 7,792 s each on 16 vCPUs (AMD EPYC)."]}